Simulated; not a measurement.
{"formula": "Cr4GaSnN2", "space_group": "P-6m2", "property": "relaxed structure and formation energy", "method": {"name": "r²SCAN", "program": "dft", "known_error": "On magnetic metals in our tests, it missed measured formation enthalpies by 0.08 eV per atom and volumes by 2% on average. Its competing phases and elements may have used any of our builds. Put on one zero, their energies agreed within 0.13 meV per atom in nine of ten, but about one magnetic run in fifty ended in another state."}, "notes": ["A learned potential took the relaxation's first steps, and DFT finished it. No distortion of lower symmetry was looked for, except any that an order of spins or orbitals brings, so the crystal may be unstable against one.", "The values with spin–orbit coupling rest on a further run, with no atom moved and the spins started along c. All the others leave it out.", "The hull is built from a list of measured and predicted phases of these elements, in the same method. Most of those were relaxed by a learned potential and then loosely by DFT, which in a few left the potential's cell as it was.", "In our tests the cohesive energies of 22 transition metals missed by 0.4 eV per atom on average, and a compound carries its elements' errors in proportion.", "The states at the Fermi level are averaged over about 0.1 eV.", "A label such as Cr1 counts that element's sites, in the structure's order.", "Our list of phases has no other structure of this formula, so none was compared.", "r²SCAN can give a metal moments that are too large, or that the real one lacks, and can choose the wrong order.", "r²SCAN's large moments on Cr made several metals' volumes over 5% too large in our tests."], "structure": {"cell": {"a": 3.05, "c": 12.663}, "sites": [["Cr", "2g", 0, 0, 0.323], ["Cr", "2h", "1/3", "2/3", 0.1626], ["Ga", "1a", 0, 0, 0], ["Sn", "1d", "1/3", "2/3", 0.5], ["N", "2i", "2/3", "1/3", 0.2357]], "relaxed_in": "r²SCAN", "before_relaxation": {"source": "a calculated one from the Open Quantum Materials Database", "space_group": "P-6m2", "cell": {"a": 3.021, "c": 12.333}, "sites": [["Cr", "2g", 0, 0, 0.3191], ["Cr", "2h", "1/3", "2/3", 0.1652], ["Ga", "1a", 0, 0, 0], ["Sn", "1d", "1/3", "2/3", 0.5], ["N", "2i", "2/3", "1/3", 0.2467]]}}, "values": {"formation_energy_eV_per_atom": -0.325, "energy_above_hull_meV_per_atom": 140, "cohesive_energy_eV_per_atom": 4.03, "band_gap_eV": 0.0, "states_at_fermi_level_per_eV_per_atom": 0.23, "unenhanced_sommerfeld_coefficient_mJ_per_K2_per_mol_of_atoms": 0.55, "density_g_per_cm3": 6.91, "volume_Å3_per_atom": 12.75, "magnetic_order": "antiferromagnetic", "kind_of_order_is_decided_in_this_method": true, "net_moment_μB_per_formula_unit": 0.0, "formation_energy_with_spin_orbit_eV_per_atom": -0.325, "band_gap_with_spin_orbit_eV": 0.0, "states_at_fermi_level_with_spin_orbit_per_eV_per_atom": 0.23, "dimensions_of_bonding": 3, "is_polar": false, "nearest_neighbours_Å": {"Cr–N": 1.99, "Cr–Ga": 2.71, "Cr–Sn": 2.85}, "neighbours": {"Cr1": "3 N at 2.08 Å, 9 Cr (3 at 2.69 and 6 at 3.05 Å) and 3 Sn at 2.85 Å", "Cr2": "3 N at 1.99 Å, 9 Cr (3 at 2.69 and 6 at 3.05 Å) and 3 Ga at 2.71 Å", "Ga": "6 Cr at 2.71 Å and 6 Ga at 3.05 Å", "Sn": "6 Cr at 2.85 Å and 6 Sn at 3.05 Å [anticuboctahedron]", "N": "6 Cr (3 at 1.99 and 3 at 2.08 Å) [NCr₆ octahedron, angles 83 to 100°]"}, "lowest_mixture_of_other_formulas": [{"formula": "CrN", "space_group": "Fm-3m", "share_of_atoms": 0.5, "formation_energy_eV_per_atom": -0.862, "structure_is_from": "the Materials Project"}, {"formula": "Cr4Ga", "space_group": "I4/m", "share_of_atoms": 0.208, "formation_energy_eV_per_atom": -0.062, "structure_is_from": "Alexandria"}, {"formula": "CrGa", "space_group": "P4/mmm", "share_of_atoms": 0.167, "formation_energy_eV_per_atom": -0.126, "structure_is_by_analogy": true}, {"formula": "Sn", "share_of_atoms": 0.125}], "energy_above_that_mixture_meV_per_atom": 140}, "notes_on_the_results": {"notes": ["Through its 3 N, each Cr shares edges with 3 Cr, and corners with 9 Cr (Cr–N–Cr 94 to 176°). That count leaves out Ga and Sn.", "The formation energy is relative to antiferromagnetic bcc Cr, α-Ga, grey Sn and N₂ molecules.", "Its electrons could fill whole bands, but these overlap the next by at least 1.52 eV."]}, "run_times": {"relaxation_and_ground_state": ["The learned potential PET-OMat, first guess at the structure, which DFT may not use (8 atoms): 9 s on 4 vCPUs (AMD EPYC).", "r²SCAN single point, 14 runs (8 atoms): from 15 s (128 k-points, spin-polarised) to 43 s (1,024 k-points, spin-polarised) on 4 vCPUs (Intel Xeon), summing to 6.6 min.", "r²SCAN single point, 15 runs (16 atoms, spin-polarised): from 4 s (338 k-points, light settings) to 36 s (216 k-points, light settings) on 16 vCPUs, summing to 5.4 min.", "r²SCAN relaxation, with its SCF unconverged (8 atoms, 432 k-points, spin-polarised): 54 s on 16 vCPUs (Intel Xeon).", "r²SCAN relaxation (8 atoms, 432 k-points, spin-polarised, 11 steps): 8.9 min on 16 vCPUs (Intel Xeon).", "r²SCAN relaxation, 4 runs (spin-polarised): from 31 s (8 atoms, 1,024 k-points, 4 steps) to 63 s (16 atoms, 192 k-points, 7 steps) on 16 vCPUs (Intel Xeon), summing to 3.3 min.", "r²SCAN single point with band energies (16 atoms, 512 k-points, bands at 116 k-points, spin-polarised): 21 s on 16 vCPUs (AMD EPYC).", "r²SCAN single point with density of states (16 atoms, 200 k-points, 1,600-point k-mesh for the density of states, spin-polarised): 57 s on 16 vCPUs (Intel Xeon).", "r²SCAN+SOC single point with density of states (16 atoms, 200 k-points, 1,600-point k-mesh for the density of states): 2.3 min on 16 vCPUs (Intel Xeon).", "Together these used 6.3 vCPU-hours."]}}